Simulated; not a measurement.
{"formula": "Cd4BeS5", "space_group": "I-4", "property": "self-trapping of a carrier as a small polaron", "of": {"carrier": "electron"}, "method": {"name": "r²SCAN supercell at one k-point, searched from several distortions in PBEsol, with the carrier's self-interaction avoided by taking its energy from an orbital of the distorted, neutral cell and its forces from a run with a twentieth of it", "program": "VASP 6.6.1, with our DFT code for the permittivities", "known_error": "In 34 cases in oxides and halides, of which only three were free holes, it agreed with measurement on whether a carrier traps itself."}, "notes": ["A starting distortion around a single atom was calculated for Cd, and for no other element.", "The remaining notes are on the crystal's structure and ground state.", "The gap in r²SCAN is typically 20 to 30% too narrow, by our tests."], "structure": {"cell": {"a": 8.922, "c": 5.691}, "sites": [["Cd", "8g", 0.1045, 0.2902, 0.4999], ["Be", "2a", 0, 0, 0], ["S", "2c", 0, 0.5, 0.25], ["S", "8g", 0.0837, 0.8217, 0.786]], "relaxed_in": "r²SCAN", "starting_structure": "a calculated one, made by putting other elements into a structure from the Materials Project or the Crystallography Open Database and relaxing it with the learned potential PET-OMat"}, "values": {"trapping_energy_eV": 0.0}, "ground_state": {"method": "r²SCAN", "program": "our DFT code", "energy_above_hull_meV_per_atom": 25, "magnetic_order": "none"}, "notes_on_the_results": {"notes": ["The supercell has 50 atoms, and its images lie 10.6 Å apart. In that cell, at one mean-value k-point, away from Γ, VASP relaxed two starting distortions with PBEsol, in which none bound the electron, and then the likeliest of them with r²SCAN. In r²SCAN, at that k-point, the undistorted cell's lowest empty orbital is 59% on S and 38% on Cd, counting only what lies within spheres about the atoms, which would miss much of it if it is s-like.", "No self-trapped electron was found. From the likeliest starting structure it spread too far to count as localised in both functionals, even when the forces that it exerts on the atoms were artificially increased. So the trapping energy is given as 0. A large polaron, wider than the cell, isn't ruled out."]}, "run_times": {"this_property": ["Our DFT code, r²SCAN single point (10 atoms, 45 k-points): 7 s on 4 vCPUs (Intel Xeon 6975P-C).", "Our DFT code, r²SCAN DFPT Γ-point phonons, permittivity and Born charges with their ground state (10 atoms, 81 k-points, further k-points of its own for the field's response): 49 s on 16 vCPUs (AMD EPYC).", "pydefect, finite-size charge corrections: 3 s on 4 vCPUs (AMD EPYC)."]}}